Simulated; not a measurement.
{"formula": "La4RuGa", "space_group": "C2/c", "property": "plasma frequency and Fermi velocity", "method": {"name": "r²SCAN", "program": "The DFT code and BoltzTraP2 26.3.1", "known_error": "In our tests on 28 metals, its plasma frequencies missed the measured ones by 13% in the median and were mostly too high, most of all in the magnets Fe and FeSn, at 1.7 and 2.6 times the measured."}, "notes": ["BoltzTraP2 interpolated the bands from 3431 irreducible k-points. The sums over the Fermi surface are at 300 K, without spin–orbit coupling. The plasma frequency is Drude's, unscreened. All electrons are taken to have one mean free path λ, which isn't calculated. Correlations that make electrons heavier are left out.", "These are the figures of the magnetic order that is given, and can change much with that order."], "caution": "The crystal's structure or ground state is in some doubt; see the notes after the results.", "values": {"plasma_frequency_eV": 1.83, "rms_fermi_velocity_1e5_m_per_s": 2.47, "resistivity_times_mean_free_path_1e-16_ohm_m2": 39.3, "lowest_plasma_frequency_eV": 1.66, "highest_plasma_frequency_eV": 2.09, "resistivity_times_mean_free_path_along_best_axis_1e-16_ohm_m2": 30.7, "resistivity_times_mean_free_path_along_worst_axis_1e-16_ohm_m2": 46.4, "spin_polarisation_of_current_percent": 18}, "structure": {"cell": {"a": 9.05, "b": 14.249, "c": 6.396, "beta": 119.32}, "sites": [["La", "8f", 0.1197, 0.1835, 0.0802], ["La", "8f", 0.222, 0.436, 0.3265], ["Ru", "4e", 0, 0.0048, 0.25], ["Ga", "4e", 0, 0.6253, 0.25]], "relaxed_in": "r²SCAN", "starting_structure": "a calculated one from the Alexandria database"}, "ground_state": {"method": "r²SCAN", "program": "dft", "energy_above_hull_meV_per_atom": 36, "magnetic_order": "ferromagnetic", "kind_of_order_is_decided_in_this_method": false}, "notes_on_the_results": {"notes": ["The plasma frequency is 2.09 eV at 2° from c, 1.70 at 2° from the normal to the bc plane and 1.66 along b, with a root mean square of 1.83.", "The resistivity times λ is 30.7 × 10⁻¹⁶ Ω m² along c, 44.8 normal to the bc plane and 46.4 along b, with a harmonic mean of 39.3.", "The mean plasma frequency is 1.41 eV for the majority spin and 1.17 eV for the minority spin, which add in squares. In these sums the two spins have 0.35 and 0.28 states per eV and atom, with root-mean-square velocities of 2.54 and 2.37 × 10⁵ m/s. With one relaxation time, the current's spin polarisation is 18%, in favour of the majority spin.", "The remaining notes are on the crystal's structure and ground state.", "The magnetic order is undecided, since a rougher run with opposed spins, which are slight within the atomic spheres, ended near or below parallel spins and wasn't followed up. DFT often gives a metal weak moments that the real one lacks, so this one's may not be real."]}, "run_times": {"this_property": ["r²SCAN single point with band energies, 14 runs (12 atoms, 288 k-points, spin-polarised): from 1.8 min (bands at 74 k-points) to 3.2 min (bands at 686 k-points) on 16 vCPUs (AMD EPYC), summing to 35 min.", "BoltzTraP2, band interpolation and Boltzmann transport, 4 runs (12 atoms, 17 bands): from 4 s (74 irreducible k-points) to 9 s (1,294 irreducible k-points) on 4 vCPUs (AMD EPYC), summing to 21 s.", "BoltzTraP2, band interpolation and Boltzmann transport (12 atoms, 17 bands, 3,431 irreducible k-points): 28 s on 32 vCPUs (AMD EPYC).", "Together these used 9.7 vCPU-hours."]}}